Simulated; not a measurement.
{"step": "CH2CHCO* + O* → CH2CCO* + OH*", "face": "Rh(111)", "about": "Part of a network of reactions for the thermal atomic layer deposition of Rh on itself. The slab was cut from the crystal at rev-vdW-DF2's lattice (a = 3.811 Å), and is 6.6 Å thick, with its lowest 50% of atoms held. In rev-vdW-DF2's tests of this slab with Cl, CO and an adatom, a finer k-mesh than the energies' moved an energy of adsorption by up to 0.01 eV (0.6%), a wider cell (where the site was the same) by 0.04 eV (2.1%), and more held layers by 0.06 eV (3.0%), where the percentages are of those energies' mean size. The clean slab has no moment in rev-vdW-DF2, but r²SCAN+rVV10 has a magnetic state that is 3 meV an atom lower, which isn't used.", "method": "Plane-wave PAW DFT in our DFT code. rev-vdW-DF2 made the structures and vibrations, from starts that learned potentials proposed, and r²SCAN+rVV10, optB88-vdW and RPBE are single points on those structures. optB88-vdW is close kin to rev-vdW-DF2, so their agreement shows little, and RPBE has no dispersion, so it binds large fragments too weakly. A star marks what is adsorbed. Each fragment is alone in its cell on a clean face, where a film that grows is crowded and rough. Energies are electronic, with no zero-point energy unless they say so. The slab is Rh64, with its lowest 32 atoms held, in a cell of 1.01 nm² by 22.5 Å, with a dipole correction. Its k-mesh is 2×2 shifted for structures and 3×3 shifted for energies, which are extrapolated from a Gaussian smearing of 0.2 eV. Each energy had a search for lower electronic states. rev-vdW-DF2's also tested for a magnet, and the other methods have spin only where it found one. Wavenumbers are with the slab held still, so by the reduced mass the stretch of a bond to one of its atoms is too low, by up to about half where that atom is much the lighter. Reactants and products are each at their lowest found, and apart, from runs that aren't among those timed here. Atoms count as bonded within 1.22 times the sum of their covalent radii plus 0.1 Å, and hollows of different stacking aren't told apart.", "search": "The learned potential PET-MAD began 18 scans and 40 guesses with the bonds half made, and refined the lowest, which it also tried at 24 other places. Another learned potential climbed from 32 copies of the lowest tops. DFT tried 2 of the lowest paths, and a lower one may exist. Moves between sites and conformers are taken to be faster than the step. One calculator jumped between all these structures, which is the likely cause of any warning on its trajectory's energy.", "known_errors": ["Against 15 barriers of small molecules on Ru, Rh, Ir and NiAl, derived from measurements (three are those of functionals that match molecular beams, one of them RPBE), the mean absolute error was 0.41 eV (46% of the mean size) in rev-vdW-DF2, 0.50 (55%) in r²SCAN+rVV10, 0.35 (39%) in optB88-vdW and 0.16 (18%) in RPBE. On average rev-vdW-DF2 put the 7 from the gas 0.56 eV (77%) too low, the 5 splittings on the surface 0.29 eV (31%) too low and the 3 recombinations 0.28 eV (22%) too high. In rev-vdW-DF2, 29 differences between them of over 0.2 eV (0.87 on average) were 58% off, and 86% had the right sign. So rev-vdW-DF2 missed our pass mark (0.2 eV and 25%, with differences under 50% off and 85% right in sign). RPBE met it. Trends between faces are barely tested. No measured case had a halogen, a precursor or a large ligand, or was on Mo or a silicide.", "A random 162 steps were searched again on PET-MAD alone, about three times as hard and from another seed. In rev-vdW-DF2 its top was over 0.1 eV lower (about 14% of a typical barrier) in 24, and that much higher in 11. Only 10 of the lower ones were converged saddles that lead to the products, and those were at most 0.5 eV lower.", "As a test of the program alone, VASP made r²SCAN+rVV10 single points on the same structures for 1099 steps of smaller fragments without spin. Its barriers differed from our DFT code's by a mean 0.004 eV (0.6% of their mean size), and by at most 0.03."], "outcome": "The top is a saddle that was converged on DFT's forces, with a negative curvature along its mode. DFT relaxations from its two sides gave the structures before and after it. Those could stop at 0.05 eV/Å, so either may be a shelf and no true minimum.", "top_above_the_reactants_eV": {"rev-vdW-DF2": 1.66, "r²SCAN+rVV10": 1.79, "optB88-vdW": 1.71, "RPBE": 1.57, "range": "0.22 eV, 13% of their mean size (0.13 eV without RPBE)"}, "reaction_energy_eV": {"rev-vdW-DF2": 0.5, "r²SCAN+rVV10": 0.56, "optB88-vdW": 0.53, "RPBE": 0.4, "range": "0.16 eV, 32% of their mean size (0.06 eV without RPBE)", "signs": "agree"}, "rates": {"about": "By transition-state theory, at kT/h over the highest in free energy of the top and the two sides, with no tunnelling, diffusion or count of equivalent paths. Where two fragments meet, a constant is per site, and is to be multiplied by both coverages. The adsorbate's atoms vibrate harmonically on a rigid slab, with imaginary modes and those under 50 cm⁻¹ raised to that, which understates the entropy of what is loosely bound.", "°C": [200, 300, 400], "forward": {"rev-vdW-DF2_zero_point_change_to_the_top_eV": -0.17, "rev-vdW-DF2_prefactor_over_the_top_at_300_°C_per_s": "1.0e+14", "log10_rate_constant_per_s": {"rev-vdW-DF2": [-2.0, 0.9, 2.9], "r²SCAN+rVV10": [-3.4, -0.2, 2.0], "optB88-vdW": [-2.5, 0.5, 2.6], "RPBE": [-1.0, 1.7, 3.6], "range": [2.4, 1.9, 1.6], "range_without_RPBE": [1.4, 1.1, 0.9]}}, "backward": {"rev-vdW-DF2_zero_point_change_to_the_top_eV": -0.11, "rev-vdW-DF2_prefactor_over_the_top_at_300_°C_per_s": "7.0e+12", "log10_rate_constant_per_s": {"rev-vdW-DF2": [1.6, 3.6, 5.0], "r²SCAN+rVV10": [0.8, 2.9, 4.4], "optB88-vdW": [1.4, 3.4, 4.8], "RPBE": [1.4, 3.4, 4.8], "range": [0.8, 0.7, 0.6], "range_without_RPBE": [0.8, 0.7, 0.6]}}}, "in_rev-vdW-DF2": {"apart": {"CH2CHCO*": "C to 1 Rh (×2); C to 3 Rh; O to 1 Rh", "O*": "O to 3 Rh", "CH2CCO*": "C to 1 Rh (×2); C to 2 Rh", "OH*": "O to 3 Rh"}, "along_the_path": {"before": {"eV_against_the_top_on_the_structures_mesh": -1.26, "parting_C4–H5_Å": 1.09, "forming_H5–O8_Å": 2.35, "bonded": "C to 1 Rh (×3); O to 3 Rh"}, "top": {"eV_against_the_top_on_the_structures_mesh": 0.0, "parting_C4–H5_Å": 1.42, "forming_H5–O8_Å": 1.27, "bonded": "C to 1 Rh (×2); C to 2 Rh; O to 3 Rh"}, "after": {"eV_against_the_top_on_the_structures_mesh": -1.09, "parting_C4–H5_Å": 2.68, "forming_H5–O8_Å": 0.98, "bonded": "C to 1 Rh (×2); C to 3 Rh; O to 2 Rh"}}, "at_the_top": {"bonds_to_the_slab_Å": {"C1–Rh(s)": [2.12], "C4–Rh(s)": [2.27, 2.27], "C6–Rh(s)": [2.02], "O8–Rh(s)": [2.03, 2.08, 2.36]}, "own_bonds_Å": {"C1–H2": 1.09, "C1–H3": 1.1, "C1–C4": 1.44, "C4–C6": 1.46, "C6–O7": 1.2}, "bader_charge_e": -0.86, "bader_charges_e": {"C1": -0.07, "H2": 0.06, "H3": 0.06, "C4": -0.3, "H5": 0.4, "C6": 0.88, "O7": -1.04, "O8": -0.86}, "work_function_eV": {"clean": 5.43, "with_it": 5.51}, "d_band_centre_of_the_bonded_atoms_when_clean_eV": -1.77, "largest_move_of_a_slab_atom_Å": 0.13, "wavenumbers_cm-1": "1613i 61 84 134 195 219 298 307 375 393 464 526 621 687 823 910 1029 1149 1214 1246 1413 1723 2994 3078", "structure_Å": "C1 0.00 0.00 2.23; H2 -0.89 -0.56 2.54; H3 0.93 -0.28 2.75; C4 -0.17 1.36 1.82; H5 -1.57 1.56 1.87; C6 0.89 2.34 2.00; O7 1.30 2.99 2.93; O8 -2.76 1.32 1.49; Rh(s) 0.17 -0.10 0.12; Rh(s) -1.20 2.32 0.03; Rh(s) 1.55 2.31 0.10; Rh(s) -3.93 2.29 0.08; Rh(s) -2.60 -0.09 0.04"}}, "run_times": ["a search for a fragment's poses with the learned potential PET-MAD (71 atoms): 310 s on 16 vCPUs (AMD EPYC).", "a search for a step's saddles with the learned potential PET-MAD (72 atoms): 1,714 s on 16 vCPUs (Intel Xeon).", "rev-vdW-DF2 search for a saddle and its ends in our DFT code, with the learned potential PET-MAD choosing the steps (72 atoms): 508 s on 16 vCPUs (AMD EPYC).", "rev-vdW-DF2 relaxation of a slab in our DFT code (64 atoms): 27 s on 16 vCPUs (AMD EPYC).", "rev-vdW-DF2 single point on a slab in our DFT code, with a search for lower electronic states, 3 runs (64 to 72 atoms): 21 to 254 s each on 16 vCPUs (AMD EPYC).", "r²SCAN+rVV10 single point on a slab in our DFT code, with a search for lower electronic states, 2 runs (64 to 72 atoms): 103 to 224 s each on 16 vCPUs (AMD EPYC, Intel Xeon).", "optB88-vdW single point on a slab in our DFT code, with a search for lower electronic states, 2 runs (64 to 72 atoms): 43 to 62 s each on 16 vCPUs (AMD EPYC).", "RPBE single point on a slab in our DFT code, with a search for lower electronic states, 2 runs (64 to 72 atoms): 26 to 34 s each on 16 vCPUs (AMD EPYC).", "searches for saddles and their ends with a learned potential, and not DFT (72 atoms): 5 s on one shared H100.", "rev-vdW-DF2 force constants of an adsorbate by finite differences in our DFT code, 2 runs (72 atoms): 309 to 1,034 s each on 16 vCPUs (AMD EPYC, Intel Xeon)."]}